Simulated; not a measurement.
{"formula": "Sr3ZnPdO6", "space_group": "R-3c", "property": "band gap", "method": {"name": "HSE06, without phonons or spin–orbit coupling, but for the values that name the coupling", "program": "dft", "known_error": "We have no test on such crystals, and in our tests on nine compounds of Pd, Pt or Ir without moments, none an oxide, fluoride or chloride, HSE06 missed the measured gap by 0.3 eV on average, either way."}, "notes": ["If this gap lies between the filled and the empty d levels of Pd, excitations within that shell can absorb light far below it.", "Coordinates of k are in the reciprocal axes of the conventional cell."], "structure": {"cell": {"a": 9.607, "c": 11.12}, "sites": [["Sr", "18e", 0.3658, 0, 0.25], ["Zn", "6a", 0, 0, 0.25], ["Pd", "6b", 0, 0, 0], ["O", "36f", 0.0211, 0.1731, 0.3871]], "relaxed_in": "r²SCAN", "starting_structure": "a guess, made by putting other elements into another crystal's structure, and relaxing or resizing it with learned potentials"}, "values": {"band_gap_eV": 3.83, "gap_type": "indirect", "valence_top_at": "zone-boundary point k = (0.5, 0.5, 0)", "conduction_bottom_at": "Γ", "least_direct_gap_eV": 3.89, "least_direct_gap_at": "zone-boundary point k = (0.5, 0.5, 0)", "band_gap_with_spin_orbit_eV": 3.83}, "ground_state": {"method": "r²SCAN", "program": "dft", "energy_above_hull_meV_per_atom": 0, "band_gap_eV": 2.46, "magnetic_order": "none"}, "notes_on_the_results": {"notes": ["Spin–orbit coupling doesn't change the gap in r²SCAN on this structure, and so is taken not to change HSE06's."]}, "run_times": {"this_property": ["HSE06 single point with band energies (22 atoms, 32 k-points, bands at 1 k-point): 34 s on 16 vCPUs (AMD EPYC).", "r²SCAN+SOC single point with band energies (22 atoms, 32 k-points, with a search for the band edges over many further k-points): 13 s on 16 vCPUs (AMD EPYC).", "Together these used 13 vCPU-minutes.", "Of these, the runs added for a study of the band edges with spin–orbit coupling (methods run: r²SCAN+SOC) used 3.5 vCPU-minutes.", "A calculation may also rest on runs that weren't added for it."]}}